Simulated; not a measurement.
{"formula": "BaPa4O10", "space_group": "I4/mmm", "property": "Bader charges", "method": {"name": "r²SCAN, with Bader's analysis of the density", "program": "our DFT code", "known_error": "In our tests on over 100 crystals, our DFT code's and VASP's mean charges of an element differed by 0.01 e in the median, and by about 0.3 e at most, in perchlorates, where our DFT code's match a calculation with all the electrons."}, "notes": ["Sites are numbered by element in the order of the structure's list, and are given only where an element's atoms differ by 0.05 e or more.", "A Bader charge is not an oxidation state: in a salt it's usually smaller, and in an alloy it also counts how the atoms share the space.", "Our own script averages the atoms' charges, and gives any maximum of the density on a bond between two like atoms of a non-metal or metalloid to those atoms.", "Electrons between the atoms, as in an electride, count as an atom's unless the density has a maximum there.", "The values leave out spin–orbit coupling.", "The remaining notes are on the crystal's structure and ground state.", "Few compounds of Pa have been made, so a missing competing phase is likelier than usual.", "A partly filled 5f shell has several states in r²SCAN, and a calculation can end in one that is up to 0.1 eV per atom above the lowest, with another gap and another ranking of the magnetic orders.", "r²SCAN can give a metal moments that are too large, or that the real one lacks, and can choose the wrong order."], "caution": "The crystal's structure or ground state is in some doubt; see the notes after the results.", "values": {"mean_charges_e": {"Ba": 1.54, "Pa": 2.85, "O": -1.29}, "charges_of_unlike_sites_e": {"Pa1": 2.79, "Pa2": 2.9, "O1": -1.32, "O2": -1.27, "O3": -1.3}, "mean_basin_volumes_Å3": {"Ba": 23.2, "Pa": 15.8, "O": 12.6}}, "structure": {"cell": {"a": 3.85, "c": 28.711}, "sites": [["Ba", "2a", 0, 0, 0], ["Pa", "4e", 0, 0, 0.2016], ["Pa", "4e", 0, 0, 0.3969], ["O", "4d", 0, 0.5, 0.25], ["O", "8g", 0, 0.5, 0.0654], ["O", "8g", 0, 0.5, 0.1566]], "relaxed_in": "r²SCAN", "starting_structure": "a calculated one from the Alexandria database"}, "ground_state": {"method": "r²SCAN", "program": "our DFT code", "energy_above_hull_meV_per_atom": 12, "magnetic_order": "ferromagnetic", "kind_of_order_is_decided_in_this_method": false}, "notes_on_the_results": {"notes": ["The remaining notes are on the crystal's structure and ground state.", "The ground state's moments on protactinium are the spins alone, without the orbital moments that spin–orbit coupling brings. The real moments on protactinium, and their order, may be quite different, or they may vanish.", "The magnetic order is undecided, since the lowest states are too close to rank with confidence.", "The ground state's Fermi level lies about 0.5 eV above a gap of about 2.3 eV, with 2 electrons between them for every 15 atoms. r²SCAN puts the filled 5f levels of protactinium too high and the empty ones too low, which can close a gap, and then makes its magnetic order unreliable. Such salts are usually insulators, so the real crystal may well have a gap.", "Spin–orbit coupling takes the ground state's density of states at the Fermi level from 0.30 to 0.53 per eV per atom. So large a change may come from a sharp peak, and is then unreliable.", "Spin–orbit coupling takes the ground state's largest spin moment from 0.52 to 0.35 μB."]}, "run_times": {"this_property": ["Our DFT code, r²SCAN single point with Bader charges (15 atoms, 400 k-points, spin-polarised): 32 s on 16 vCPUs (Intel Xeon)."]}}